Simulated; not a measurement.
{"formula": "Li4RhH4", "space_group": "I4/m", "property": "phonon-limited electrical resistivity", "method": {"name": "Harmonic phonons and their coupling to the electrons by linear response in r²SCAN, without spin–orbit coupling, and then the Boltzmann equation, whose result our own script scales to the converged plasma energy", "program": "dft", "known_error": "In our tests it gave 0.35 to 1.6 times the measured resistivities of 37 compounds, and typically 0.85 times."}, "notes": ["The mesh of phonons stands for a supercell 12 Å wide. The electrons' smearing of 0.4 eV, with which the phonons were calculated, can hide a weak charge-density wave. For the sums over the Fermi surface, the phonons and their coupling were interpolated onto a much denser mesh.", "The resistivity that is given without an axis is the inverse of the conductivity's mean over directions, the mean free path is a mean too, and the plasma energy a root mean square.", "In our tests on 20 superconductors, λ in r²SCAN was typically 1.5 times the value inferred from experiment."], "caution": "Some of these results are doubtful; see the notes after them.", "structure": {"cell": {"a": 6.25, "c": 4.074}, "sites": [["Li", "8h", 0.2202, 0.3853, 0], ["Rh", "2a", 0, 0, 0], ["H", "8h", 0.0651, 0.7358, 0]], "relaxed_in": "r²SCAN", "starting_structure": "a measured one from the Crystallography Open Database"}, "values": {"resistivity_300K_microohm_cm": 16, "resistivity_by_axis_300K_microohm_cm": {"a": 22, "c": 9.8}, "resistivity_rise_300K_percent_per_K": 0.49, "resistivity_77K_microohm_cm": 1.4, "resistivity_of_8nm_wire_along_best_of_three_axes_300K_microohm_cm": 21, "current_weighted_mean_free_path_300K_nm": 14, "drude_lifetime_300K_fs": 19, "electronic_thermal_conductivity_by_wiedemann_franz_300K_W_per_m_K": 47, "plasma_energy_eV": 4.0, "plasma_energy_by_axis_eV": {"a": 3.5, "c": 4.9}, "root_mean_square_fermi_speed_1e6_m_per_s": 0.66, "states_of_both_spins_at_fermi_level_per_eV_per_atom": 0.13, "electron_phonon_coupling_lambda": 0.32, "transport_electron_phonon_coupling": 0.34, "phonon_energy_below_which_half_of_the_transport_coupling_lies_meV": 43, "phonon_energy_below_which_half_of_the_resistivity_at_77K_lies_meV": 12}, "ground_state": {"method": "r²SCAN", "program": "dft", "energy_above_hull_meV_per_atom": 0, "magnetic_order": "none"}, "notes_on_the_results": {"notes": ["In μΩ cm, the resistivity is 1207 times the transport coupling, λ_tr, over the square of the plasma energy in eV, times 0.67 for how fully 300 K excites the phonons, and times 0.93 for the rest: the current favours the states that scatter least, and the bands change within kT of the Fermi level. The rise with temperature and the value at 77 K are by Ziman's formula, which at 77 K lay 10 to 80% above the full Boltzmann equation in our tests.", "The wire is a square one along c, the best of three directions at right angles, whose walls scatter every electron diffusely. Wires in other directions may differ: in our two tests on cubic metals, they gave up to 7% more in NiAl, and about twice as much in ReO₃.", "The mean free path isn't scaled to the converged plasma energy, and its convergence with the mesh for the Fermi surface wasn't checked. With an eighth of the points on the mesh for the Fermi surface, the resistivity comes out 1% higher, and changes by up to 2% along single directions, and the wire's differs by 1%. The full mesh's density of states is within 3% of the converged one. The phonons' own mesh wasn't refined. The phonons were calculated directly at none of the wavevectors that would double the primitive cell, so an instability there could be missed."]}, "run_times": {"this_property": ["r²SCAN single point, 2 runs (9 atoms): 6 s (108 k-points) and 11 s (1,215 k-points) on 4 vCPUs (Intel Xeon).", "r²SCAN relaxation (9 atoms, 500 k-points, 2 steps): 6 s on 4 vCPUs (Intel Xeon 6975P-C).", "r²SCAN DFPT electron–phonon coupling with its ground state, Boltzmann resistivity and Eliashberg equations (9 atoms, 9×9×9 k-mesh, 3×3×3 q-mesh, 20×20×20 fine k- and q-mesh): 12 min on 60 vCPUs (AMD EPYC).", "Together these used 12 vCPU-hours."]}}